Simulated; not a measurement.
{"formula": "Sr2ScAlO5", "space_group": "Ima2", "property": "piezoelectric response", "method": {"name": "r²SCAN, from the Berry phases and stresses of strained cells, the Born charges and the vibrations at Γ, at 0 K", "program": "dft", "known_error": "In our tests of r²SCAN on three crystals like wurtzite, d₃₃ was 2 to 20% from the measured one, and a soft crystal's coefficients, or those whose electrons' and atoms' parts largely cancel, can be much further off."}, "notes": ["The coefficients are the independent ones of one domain, in Voigt's notation, with x along a and y in the plane of a and b. e is for a held strain, and d for a free crystal. Both change sign in the inverted crystal.", "The remaining notes are on the crystal's structure and ground state.", "The gap in r²SCAN is typically 20 to 30% too narrow, by our tests."], "structure": {"cell": {"a": 14.793, "b": 5.899, "c": 5.667}, "sites": [["Sr", "8c", 0.1147, 0.0177, 0], ["Sc", "4a", 0, 0, 0.4964], ["Al", "4b", 0.25, 0.5741, 0.0169], ["O", "4b", 0.25, 0.6981, 0.3066], ["O", "8c", 0.0132, 0.7478, 0.248], ["O", "8c", 0.1475, 0.0692, 0.4848]], "relaxed_in": "r²SCAN", "starting_structure": "a guess, made by putting other elements into another crystal's structure, and relaxing or resizing it with learned potentials"}, "values": {"largest_longitudinal_e_C_per_m2": 0.69, "largest_longitudinal_d_pC_per_N": 4.6, "largest_shear_d_pC_per_N": 8.5, "size_of_hydrostatic_d_pC_per_N": 4.5, "largest_longitudinal_g_mV_m_per_N": 33.3, "largest_thickness_coupling_k2_percent": 1.8, "largest_shear_thickness_coupling_k2_percent": 3.5, "largest_clamped_film_e31f_C_per_m2": 0.77, "largest_harvesting_figure_GPa": 2.9, "e_C_per_m2": {"e15": -0.46, "e24": -0.18, "e31": -0.8, "e32": -0.57, "e33": -0.12}, "d_pC_per_N": {"d15": -8.5, "d24": -2.3, "d31": -4.0, "d32": -1.6, "d33": 1.0}, "elastic_constants_GPa": {"C11": 188, "C12": 70.7, "C13": 58.8, "C22": 239, "C23": 86.0, "C33": 248, "C44": 76.3, "C55": 54.5, "C66": 68.9}}, "ground_state": {"method": "r²SCAN", "program": "dft", "energy_above_hull_meV_per_atom": 0, "magnetic_order": "none"}, "notes_on_the_results": {"notes": ["The longitudinal e is largest in size along (x, y, z) = (0.80, 0.00, 0.60), at −0.69 C/m². Of that, +0.04 comes from the electrons with the atoms held, and −0.73 from the atoms' shifts.", "A plate's most nearly longitudinal thickness vibration has a coupling k² of up to 1.8%, with the plate's normal along (x, y, z) = (0.84, 0.00, 0.54). Along it, the static permittivity with the cell held is 15.4, and the stiffness against stretching is 185 GPa. A shear thickness vibration's k² is up to 3.5%, with the normal along a. Its motion is along (x, y, z) = (0.00, 0.00, 1.00), with an e of 0.46 C/m² in size and a stiffness at zero field of 54.5 GPa. The static permittivity along that normal is 12.4.", "In a film that its substrate holds in the plane, the transverse coefficient e₃₁,f, which is the charge on its faces for a stretch in the plane, is up to 0.77 C/m² in size, with the film's normal along c. With that normal, e₃₁,f is −0.77 C/m² for a stretch along (x, y, z) = (1.00, 0.00, 0.00), against −0.53 for one across that. Of the −0.77, +0.09 comes from the electrons with the atoms held, and −0.86 from the atoms' shifts, to which the vibration at 87 cm⁻¹ (46% O, 43% Sr and 11% Al, by kinetic energy) gives −0.55. The harvesting figure e₃₁,f²/ε is up to 2.9 GPa, with the normal along c, where the film's relative permittivity is 22.8.", "In size, the largest longitudinal d is 4.6 pC/N, along (x, y, z) = (0.83, 0.00, 0.56). The largest voltage coefficient g of a plate with electrodes on its faces, which is d over the free crystal's permittivity, both along its normal, is 33.3 mV m/N, along (x, y, z) = (0.87, 0.00, 0.48). The largest shear coefficient of any cut is 8.5 pC/N in size, with the field along a, and the shear in a plane that contains the field. The hydrostatic coefficient, which is the polarisation that an equal pressure on all sides gives, is 4.5 pC/N in size. For a field along the polar axis, in whichever sense gives the larger result, the least of the three principal strain coefficients is −1.0 pC/N."]}, "run_times": {"this_property": ["r²SCAN DFPT Γ-point phonons, permittivity and Born charges with their ground state (18 atoms, 32 k-points, further k-points of its own for the field's response): 33 s on 16 vCPUs (AMD EPYC).", "r²SCAN single point with Berry-phase polarisation, 7 runs (18 atoms, 5×5×5 k-mesh): 23 to 29 s each on 4 vCPUs (AMD EPYC), summing to 3.2 min.", "Together these used 22 vCPU-minutes."]}}